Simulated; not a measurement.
{"fragment": "cyclo[C(O)CCCHCHCHCHCH]", "formula": "C8H5O", "face": "Cu(111)", "about": "Part of a network of reactions for the thermal atomic layer deposition of Cu on itself. The slab was cut from the crystal at rev-vdW-DF2's lattice (a = 3.608 Å), and is 6.2 Å thick, with its lowest 50% of atoms held. In rev-vdW-DF2's tests of this slab with Cl, CO and an adatom, a finer k-mesh than the energies' moved an energy of adsorption by up to 0.02 eV (1.4%), a wider cell (where the site was the same) by 0.03 eV (2.2%), and more held layers by 0.04 eV (3.0%), where the percentages are of those energies' mean size.", "method": "Plane-wave PAW DFT. rev-vdW-DF2 made the structures and vibrations, from starts that learned potentials proposed, and r²SCAN+rVV10, optB88-vdW and RPBE are single points on those structures. optB88-vdW is close kin to rev-vdW-DF2, so their agreement shows little, and RPBE has no dispersion, so it binds large fragments too weakly. A star marks what is adsorbed. Each fragment is alone in its cell on a clean face, where a film that grows is crowded and rough. Energies are electronic, with no zero-point energy unless they say so. The slab is Cu64, with its lowest 32 atoms held, in a cell of 0.90 nm² by 22.5 Å, with a dipole correction. Its k-mesh is 2×2 shifted for structures and 4×4 shifted for energies, which are extrapolated from a Gaussian smearing of 0.2 eV. Each energy had a search for lower electronic states. rev-vdW-DF2's also tested for a magnet, and the other methods have spin only where it found one. Free molecules and solids were relaxed in rev-vdW-DF2 too, in cells and meshes of their own, and each method has one cutoff for them and the slab. Atoms count as bonded within 1.22 times the sum of their covalent radii plus 0.1 Å, and hollows of different stacking aren't told apart. Wavenumbers are with the slab held still, so by the reduced mass the stretch of a bond to one of its atoms is too low, by up to about half where that atom is much the lighter.", "search": "The learned potential PET-MAD relaxed 112 starts, which were made by docking it at random sites. It then tried 96 changes to the lowest. Another learned potential relaxed 144 more starts. DFT relaxed 5 of the proposed structures.", "known_errors": ["Against 9 binding energies of H, O and small molecules on Ru, Rh and Ir, derived from measurements, the mean absolute error was 0.33 eV (29% of the mean size) in rev-vdW-DF2, 0.49 (43%) in r²SCAN+rVV10, 0.33 (29%) in optB88-vdW and 0.29 (25%) in RPBE. In rev-vdW-DF2, all of them were too strong. RPBE's error is mostly that of NH₃ and two alkanes, which it binds too weakly or not at all. In rev-vdW-DF2, 7 differences between them of over 0.2 eV (0.61 on average) were 25% off, and 100% had the right sign. So rev-vdW-DF2 missed our pass mark (0.2 eV and 25%, with differences under 50% off and 85% right in sign). Trends between faces are barely tested. No measured case had a halogen, a precursor or a large ligand, or was on Mo or a compound.", "A random 75 early fragments were searched again, about three times as hard and from another seed. In rev-vdW-DF2 that found a state over 0.1 eV lower (3% of a mean formation energy) in 6 of them, by at most 0.8 eV. The larger ones among them had had about 50 to 65 starts on PET-MAD, where later ones have 112."], "first_starts_that_became_something_else_on_PET-MAD": {"[O][C]1[CH][CH][CH]2[CH][CH][C][C]12*": 4, "[O][C]1[C][C]2[CH][CH][CH][CH]2[CH]1*": 1, "[O][C]1[CH][CH]2[CH][CH][CH][C][C]12*": 1}, "formation_energy_eV": {"reaction": "H2O(g) + 8 CH4(g) → cyclo[C(O)CCCHCHCHCHCH]* + 14.5 H2(g)", "rev-vdW-DF2": 11.6, "r²SCAN+rVV10": 12.46, "optB88-vdW": 11.55, "RPBE": 14.41, "range": "2.86 eV, 23% of their mean size (0.91 eV without RPBE)", "signs": "agree"}, "in_rev-vdW-DF2": {"bonded": "C to 3 Cu (×2); C to 1 Cu (×3)", "bonds_to_the_slab_Å": {"C3–Cu(s)": [2.06, 2.09, 2.18], "C4–Cu(s)": [2.08, 2.11, 2.15], "C9–Cu(s)": [2.28], "C11–Cu(s)": [2.35], "C13–Cu(s)": [2.16]}, "own_bonds_Å": {"O1–C2": 1.22, "C2–C3": 1.5, "C3–C4": 1.36, "C4–C5": 1.44, "C5–C7": 1.4, "C7–C9": 1.45, "C9–C11": 1.43, "C2–C13": 1.5, "C11–C13": 1.43}, "bader_charge_e": -0.97, "bader_charges_e": {"O1": -1.09, "C2": 0.98, "C3": -0.34, "C4": -0.34, "C5": -0.04, "C7": -0.07, "C9": -0.11, "C11": -0.07, "C13": -0.14}, "work_function_eV": {"clean": 5.02, "with_it": 4.9}, "d_band_centre_of_the_bonded_atoms_when_clean_eV": -2.44, "largest_move_of_a_slab_atom_Å": 0.23, "wavenumbers_cm-1": "49 75 99 107 144 201 228 244 289 343 354 401 516 529 583 637 672 706 730 766 799 823 848 860 911 935 1047 1093 1200 1266 1326 1347 1383 1419 1445 1479 1626 3005 3022 3031 3043 3054", "poses_and_their_eV_above_it_on_the_structures_mesh": [["C to 3 Cu (×2); C to 1 Cu (×3)", 0.0], ["C to 3 Cu (×2); C to 1 Cu (×4)", 0.0], ["C to 3 Cu (×2); C to 1 Cu (×3)", 0.03]], "structure_Å": "O1 0.00 0.00 3.33; C2 -0.62 0.60 2.46; C3 0.03 1.49 1.44; C4 0.02 2.85 1.45; C5 -0.66 3.85 2.22; H6 -0.08 4.69 2.63; C7 -2.05 3.88 2.42; H8 -2.43 4.79 2.90; C9 -3.07 2.87 2.23; H10 -4.06 3.26 2.49; C11 -3.07 1.44 2.25; H12 -4.08 1.05 2.45; C13 -2.09 0.40 2.25; H14 -2.44 -0.52 2.73; Cu(s) 1.65 2.23 0.19; Cu(s) 0.33 0.03 0.02; Cu(s) -1.04 2.18 -0.21; Cu(s) 0.33 4.39 0.03; Cu(s) -3.57 2.26 0.10; Cu(s) -2.29 -0.04 0.15"}, "run_times": ["a search for a fragment's poses with the learned potential PET-MAD (78 atoms): 886 s on 16 vCPUs (Intel Xeon).", "relaxations with a learned potential, and not DFT (78 atoms): 15 s on one shared H100.", "rev-vdW-DF2 relaxation of a slab, 6 runs (64 to 78 atoms): 33 to 530 s each on 16 vCPUs (AMD EPYC, Intel Xeon).", "rev-vdW-DF2 single point on a slab, with a search for lower electronic states, 3 runs (64 to 78 atoms): 61 to 339 s each on 16 vCPUs (AMD EPYC, Intel Xeon).", "r²SCAN+rVV10 single point on a slab, with a search for lower electronic states, 2 runs (64 to 78 atoms): 156 to 264 s each on 16 vCPUs (AMD EPYC).", "optB88-vdW single point on a slab, with a search for lower electronic states, 2 runs (64 to 78 atoms): 51 to 101 s each on 16 vCPUs (AMD EPYC, Intel Xeon).", "RPBE single point on a slab, with a search for lower electronic states, 2 runs (64 to 78 atoms): 42 to 101 s each on 16 vCPUs (AMD EPYC, Intel Xeon).", "rev-vdW-DF2 force constants of an adsorbate by finite differences in the DFT code, 3 runs (78 atoms): 348 to 762 s each on 16 vCPUs (AMD EPYC, Intel Xeon)."]}